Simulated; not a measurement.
{"formula": "Sc4AuAsTe2", "space_group": "P2/m", "property": "Mössbauer parameters", "of": {"nucleus": "197Au"}, "method": {"name": "r²SCAN", "program": "dft", "known_error": "Those of linear gold(I) were 11 to 38% too small, and those of square-planar gold(III) up to 1.9 mm/s off, most of all where the measured one is near zero."}, "notes": ["Spin–orbit coupling is left out, which can move the gradients at and beside Au and Te. In our tests it moved some heavy elements' by next to nothing, and Bi's in Bi₂Se₃ by over half.", "The line was fitted to shifts from −1.47 to +2.45 mm/s, so one outside that range may be further off."], "structure": {"cell": {"a": 6.991, "b": 3.971, "c": 7.121, "beta": 108.69}, "sites": [["Sc", "2m", 0.2177, 0, 0.7351], ["Sc", "2n", 0.2199, 0.5, 0.2454], ["Au", "1a", 0, 0, 0], ["As", "1f", 0, 0.5, 0.5], ["Te", "1e", 0.5, 0.5, 0], ["Te", "1g", 0.5, 0, 0.5]], "relaxed_in": "r²SCAN", "starting_structure": "a calculated one from the Alexandria database"}, "values": {"sites": {"Au": {"isomer_shift_mm_per_s": null, "quadrupole_splitting_mm_per_s": -2.87, "Vzz_1e21_V_per_m2": -27.0, "asymmetry": 0.0, "Vzz_axis": "at 60° to its shortest bond (to Sc)"}}}, "ground_state": {"method": "r²SCAN", "program": "dft", "energy_above_hull_meV_per_atom": 96, "magnetic_order": "none"}, "notes_on_the_results": {"notes": ["The parameters are for atoms at rest. Velocities are for the γ ray of 77.3 keV. The splitting has the sign of eQVzz, for the ground level's tabulated quadrupole moment Q of +547 mb (Stone, IAEA, INDC(NDS)-0833, 2021).", "At Au the isomer shift comes out as +8.23 mm/s.", "By Löwdin's projections in the DFT code, Au's d orbitals hold 9.57 electrons, and dxy + dx²−y² − (dxz + dyz)/2 − dz² is +0.02, with z along the axis of Vzz. These counts move charge from anions to cations, so they compare only between sites with like neighbours, and to about 0.03 electron. A positive imbalance makes Vzz more positive, but uneven p orbitals, which aren't counted, often outweigh it.", "The isomer shift is against a source in Pt, from the density at the nucleus by a straight line that is fitted to the measured shifts of 12 sites. It misses those by nearly a fifth of their range, so the shift isn't given as a value."]}, "run_times": {"this_property": ["r²SCAN single point with electric field gradients (8 atoms, 2,112 k-points): 33 s on 16 vCPUs (Intel Xeon).", "r²SCAN single point with electric field gradients on a coarser k-mesh as a check (8 atoms, 1,008 k-points): 74 s on 4 vCPUs (Intel Xeon).", "r²SCAN single point (8 atoms, 480 k-points): 25 s on 16 vCPUs (Intel Xeon).", "Together these used 20 vCPU-minutes."]}}